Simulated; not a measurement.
{"formula": "ZrRhPd", "space_group": "Cm", "property": "optical response and colour of a metal", "method": {"name": "r²SCAN", "program": "dft", "known_error": "In our tests on 21 metals, its reflectance near 633 nm missed the measured one by 4 percentage points in the median, but by 19 to 28 in copper, TiN and AuAl₂, and in an earlier test by 38 in VN."}, "notes": ["The spectrum is that of independent particles, without local fields or spin–orbit coupling. The free electrons' damping isn't calculated, but taken as 0.1 eV. The transitions between bands are smeared by 0.1 eV, and their lifetimes, which would smooth peaks and dips, are left out.", "A reflectance is a flat surface's at normal incidence, and the colour is that of its mirror reflection in daylight. They and ε are means over polarisations. The film is free-standing and has that mean ε, and the sunlight is AM1.5G. The sphere is far smaller than the wavelength, and a value for a range is a mean over photon energy. The dip is the lowest clear local minimum from 390 to 750 nm, and its place is only rough.", "The lowest plasmon is taken as the first energy at which ε₁ rises through zero with an ε₂ under 2, or under 5 if that zero is sharp. The strongest peak of energy loss can lie far higher. Over 8 eV ε₁ often grazes zero, so the plasmon can be many eV wide, and another zero could have counted. Its energy hasn't been tested against measurement."], "structure": {"cell": {"a": 8.653, "b": 4.153, "c": 5.602, "beta": 101.03}, "sites": [["Zr", "2a", 0, 0, 0], ["Zr", "2a", 0.2888, 0, 0.6046], ["Rh", "2a", 0.3186, 0, 0.1015], ["Rh", "2a", 0.6416, 0, 0.7972], ["Pd", "2a", 0.6446, 0, 0.2984], ["Pd", "2a", 0.9678, 0, 0.4826]], "relaxed_in": "r²SCAN", "starting_structure": "a calculated one from the Alexandria database"}, "values": {"unscreened_plasma_energy_of_free_electrons_eV": 3.94, "least_unscreened_plasma_energy_over_polarisations_eV": 3.46, "polarisation_of_plasmon_and_onset": "in the direction in which the crystal conducts best", "lowest_plasmon_eV": 10.28, "interband_onset_eV": null, "reflectance_percent": {"450 nm": 51, "550 nm": 51, "633 nm": 54, "650 nm": 54}, "permittivity_at_633_nm": {"ε1": 6.8, "ε2": 26}, "dip_in_reflectance": {"wavelength_nm": 520, "reflectance_percent": 50}, "interband_ε2": {"0.5 eV": 33, "0.75 eV": 34, "1 eV": 31, "1.25 eV": 28, "1.5 eV": 26, "2 eV": 25, "3 eV": 22, "5 eV": 13}, "colour_CIELAB": {"L*": 77, "a*": 2, "b*": 0, "C*": 2}, "sunlight_absorbed_by_an_opaque_piece_percent": 45, "daylight_through_a_10_nm_film_percent": 20, "width_of_hyperbolic_range_eV": 0.0, "absorption_of_a_small_sphere_in_water_um2_per_um3": {"400 to 700 nm": 10, "700 to 1350 nm": 4.3}, "mean_interband_ε2_from_800_to_2500_nm": 31}, "ground_state": {"method": "r²SCAN", "program": "dft", "energy_above_hull_meV_per_atom": 51, "magnetic_order": "none"}, "notes_on_the_results": {"notes": ["The free electrons' plasma energy is 3.94 eV (4.6 at 23° from c, 3.6 at 34° from a and 3.5 along b). The plasmon is given for light polarised in the direction in which the crystal conducts best. That polarisation's ε₁ first rises through zero at 1.16 eV, but with an ε₂ of 26 that is too damped to count as a plasmon. The lowest zero that is sharp, or has little loss, is the plasmon at 10.28 eV.", "Up to 8 eV, the mean ε₂ of the transitions between bands has a local peak of 35 at 0.6 eV. For light polarised in the direction in which the crystal conducts best, the ε₂ of the transitions between bands is already over 1 at 0.3 eV, the lowest energy that is looked at, so no onset is given. A clear window, in which it stays under 1 just above the plasmon, is looked for only where the plasmon lies under 5 eV.", "The absorption of a small sphere of it in water has no strong, clear peak between 0.5 and 5 eV, but rises to 42 μm² per μm³ by 5 eV. The sphere's plasmon needs ε₁ near −3.5 and a small ε₂.", "From 3.29 eV to 3.95 eV, ε₁ is negative for one polarisation and positive for another, and that is the widest of several such stretches. But to count as hyperbolic it has to be larger in size than ε₂ in both, and no such range is 0.05 eV wide. Within that stretch it comes nearest at 3.80 eV, where ε is −2.8 + 20i along b and 2.6 + 20i at 34° from a."]}, "run_times": {"this_property": ["r²SCAN single point with independent-particle optics (6 atoms, 648 k-points, 324-point k-mesh for the optics, 109 bands, k·p interpolation between the k-points): 3.4 min on 4 vCPUs (Intel Xeon)."]}}